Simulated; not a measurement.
{"formula": "Cs2SrGeBr6", "space_group": "Fm-3m", "property": "refractive index and optical absorption", "method": {"name": "r²SCAN+rVV10 by independent particles, moved to HSE06's gap, without excitons, local fields, phonons or spin–orbit coupling", "program": "dft", "known_error": "In our tests on 54 crystals with direct gaps over 1.2 eV, it missed the refractive index measured below the gap by 3% on average, while Abbe numbers were about a quarter too high, and absorption near the edge was often only half the measured."}, "notes": ["The onsets rest on HSE06's gap, which is too narrow in such halides, and leave out excitons, which lower a real edge and so take back part of that error. In our tests on five, that gap lay from 1.5 eV under the measured edge of absorption to 0.3 above it.", "The remaining notes are on the crystal's structure and ground state.", "The gap of a halide in r²SCAN+rVV10 is typically 25 to 35% too narrow, by our tests."], "values": {"refractive_index_at_long_wavelengths": 1.89, "electronic_permittivity": 3.56, "refractive_index_at_589_nm": 1.95, "abbe_number": 19, "onset_of_direct_absorption_at_1_per_μm_eV": 4.04, "onset_above_band_gap_eV": 0.01, "onset_of_direct_absorption_at_10_per_μm_eV": 4.3, "direct_absorption_at_589_nm_per_μm": 0, "efficiency_of_an_ideal_solar_cell_0.5_μm_thick_by_direct_absorption_percent": 0.0}, "structure": {"cell": {"a": 11.431}, "sites": [["Cs", "8c", 0.25, 0.25, 0.25], ["Sr", "4a", 0, 0, 0], ["Ge", "4b", 0.5, 0.5, 0.5], ["Br", "24e", 0.2586, 0, 0]], "relaxed_in": "r²SCAN+rVV10", "starting_structure": "a calculated one from the Alexandria database"}, "ground_state": {"method": "r²SCAN+rVV10", "program": "dft", "energy_above_hull_meV_per_atom": 47, "magnetic_order": "none"}, "notes_on_the_results": {"notes": ["Every transition is moved up by 0.50 eV, which makes the least direct gap 4.03 eV, as in HSE06. That is also its band gap.", "The transition across r²SCAN+rVV10's least direct gap, at L, is allowed: its Kane energy 2|p|²/m is 2.03 eV, as a mean over polarisations.", "Up to 11 eV, the mean ε₂, smoothed by 0.1 eV, has peaks of 4.2 at 4.8 eV, 5.6 at 6.6 eV, 4.6 at 7.4 eV and 2.8 at 9.0 eV."]}, "run_times": {"this_property": ["HSE06 single point with band energies (10 atoms, 16 k-points, bands at 2 k-points): 12 s on 16 vCPUs (Intel Xeon).", "r²SCAN+rVV10 single point with independent-particle optics (10 atoms, 4×4×4 k-mesh, 111 bands, k·p interpolation between the k-points): 20 s on 4 vCPUs (AMD EPYC).", "r²SCAN+rVV10 single point with independent-particle optics (10 atoms, 4×4×4 k-mesh, 1 k-point for the optics, 35 empty bands): 13 s on 4 vCPUs (AMD EPYC).", "Together these used 5.4 vCPU-minutes."]}}